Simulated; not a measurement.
{"material": "amorphous Zn₄₀Ga₃₀Sn₃₀ oxide", "nominal_atomic_percent": {"Ga": 12.24, "O": 59.18, "Sn": 12.24, "Zn": 16.33}, "how_its_cells_were_made": "The learned potential PET-MAD-S 1.6 cooled 6 melts of about 98 atoms (starting temperature 3000 to 3700 K) at 67 to 82 K/ps, with its pressure corrected to DFT's, to 45% of their starting temperature, and then to 300 K in a few ps. VASP, in r²SCAN+rVV10 without spin, then relaxed each glass's atoms and volume at 0 K. Springs kept the hot anions from pairing. So fast a quench leaves more disorder than a real glass has, and the composition may really crystallise or unmix.", "cell": "Number 2 of 6. One cell's values scatter about the glass's.", "atoms_in_the_cell": {"Ga": 12, "O": 58, "Sn": 12, "Zn": 16}, "structure": {"method": "A learned potential's quench, last relaxed in r²SCAN+rVV10 by our DFT code.", "cubic_cell_side_angstrom": 10.579, "positions_angstrom": {"Ga": [[4.01, 9.67, 9.93], [7.33, 4.93, 10.01], [4.36, 9.38, 3.92], [8.31, 2.65, 7.46], [1.8, 4.17, 2.09], [3.83, 4.98, 4.56], [4.53, 4.18, 10.37], [0.95, 4.76, 4.77], [7.72, 7.22, 7.7], [9.76, 8.86, 2.4], [6.53, 7.89, 10.21], [9.35, 7.38, 5.08]], "O": [[4.34, 5.95, 6.21], [1.42, 4.06, 6.53], [10.09, 5.74, 5.76], [0.29, 8.71, 9.64], [2.2, 5.96, 1.81], [0.72, 5.55, 9.71], [8.24, 6.47, 3.83], [0.18, 4.72, 3.11], [8.59, 8.47, 6.39], [4.81, 5.88, 3.27], [3.16, 9.73, 8.27], [5.49, 2.55, 3.25], [7.02, 3.23, 6.23], [8.38, 0.83, 2.62], [3.49, 3.21, 0.99], [0.07, 1.81, 3.43], [7.35, 0.71, 5.09], [0.89, 3.02, 0.95], [8.09, 3.56, 3.7], [0.26, 10.13, 1.67], [5.45, 0.75, 6.98], [7.06, 5.98, 6.43], [5.95, 8.56, 4.5], [3.04, 8.3, 0.17], [8.79, 5.51, 0.4], [8.35, 0.3, 0.13], [4.66, 3.89, 8.58], [6.23, 8.49, 7.48], [10.53, 8.28, 4.01], [9.64, 2.22, 6.12], [8.76, 2.89, 0.84], [10.31, 7.29, 1.54], [6.16, 4.32, 0.68], [10.06, 3.43, 8.29], [6.1, 1.57, 0.85], [4.29, 0.57, 4.71], [5.17, 10.24, 2.4], [5.82, 9.57, 10.22], [3.37, 8.9, 5.58], [6.63, 6.39, 9.12], [4.36, 3.46, 5.71], [2.18, 6.16, 4.7], [0.17, 10.47, 7.6], [9.27, 6.34, 8.32], [2.01, 1.22, 6.0], [8.13, 0.71, 7.99], [7.47, 3.45, 8.9], [8.29, 8.38, 9.57], [2.61, 0.86, 2.65], [7.96, 8.77, 2.12], [3.99, 5.92, 10.38], [5.92, 7.37, 1.3], [1.66, 6.99, 7.75], [0.11, 1.14, 10.01], [3.13, 8.4, 2.81], [2.45, 3.7, 3.82], [2.27, 2.27, 8.47], [3.35, 0.53, 0.26]], "Sn": [[10.06, 1.43, 1.43], [5.66, 2.02, 5.19], [0.29, 5.35, 7.65], [8.88, 1.83, 4.29], [9.54, 10.22, 9.25], [0.67, 1.87, 7.38], [6.93, 10.37, 1.49], [3.99, 6.85, 1.63], [3.57, 0.05, 6.55], [4.31, 1.53, 1.89], [7.12, 10.06, 6.67], [9.86, 7.06, 10.17]], "Zn": [[10.13, 3.86, 10.32], [2.07, 1.92, 10.33], [1.46, 7.22, 3.18], [5.72, 4.7, 7.2], [6.99, 3.23, 2.08], [3.26, 3.47, 7.34], [7.45, 1.99, 10.13], [1.92, 1.75, 4.14], [1.38, 8.96, 8.07], [2.39, 6.69, 9.69], [9.31, 5.66, 2.35], [2.81, 7.18, 6.21], [5.6, 7.32, 5.88], [2.2, 9.79, 1.58], [7.83, 4.88, 5.05], [6.71, 7.43, 3.08]]}}, "density": {"method": "The volume that VASP's r²SCAN+rVV10 gave after the learned potential's quench.", "known_error": "It was 4% from the measured density (root mean square) in 45 oxide glasses and dense films.", "g_per_cm3": 5.94}, "thermal_conductivity": {"method": "Calculated by the harmonic theory of Allen and Feldman, in r²SCAN+rVV10 without spin, by our plane-wave PAW DFT code. That relaxed the cell's atoms again at its volume, to 0.003 eV/Å, and found its force constants by perturbation theory, at 500 eV and Γ. They were interpolated to 4×4×4 wavevectors, with the long-ranged forces of the Born charges. A mode's diffusivity sums its couplings to the others by the heat flux, and we gave that sum's delta function a Gaussian's standard deviation of 1.1 meV, which is four spacings of the lower half of the modes. The modes have Bose–Einstein statistics, and the structure is frozen at every temperature. Anharmonicity, the long free paths of sound waves, any electrons' heat and a film's interfaces are left out.", "known_error": "It usually reads low, and it failed its check on films. For about 55 bulk oxide glasses at room temperature, it gave a median 0.8 of the measured value, and 0.65 to 1.1 for eight in ten. About a quarter of those were measured as diffusivities, which we multiplied by our own heat capacities. For 19 oxide and nitride films the median was 0.8 too, but that range was 0.5 to 1.6, and it predicted the changes between one laboratory's films no better than assuming none. In–Zn and In–Ga–Zn oxides read 0.45 to 0.75, and no oxide of Hf or Zr could be checked. Other temperatures are nearly unchecked, and the cold values can be much lower still, as Si₃N₄'s was at 100 K.", "at_300_k_w_per_m_k": 0.854, "along_x_y_and_z_at_300_k_w_per_m_k": [0.816, 0.829, 0.918], "by_temperature_w_per_m_k": {"100 K": 0.47, "150 K": 0.626, "200 K": 0.732, "250 K": 0.804, "300 K": 0.854, "400 K": 0.915, "500 K": 0.948, "600 K": 0.968}}, "dielectric_response": {"method": "Perturbation theory in r²SCAN+rVV10 by our DFT code, on a shifted 2×2×2 mesh, with the ions' part from the harmonic modes at Γ. One soft mode can dominate that part in a cell.", "known_error": "These weren't themselves checked against measurements. In 356 oxide cells both constants were a median 2% above those of a method in VASP, whose static constant erred by about 25% against measured oxides. That one was 1.6 to 1.8 times too high for five of nine films with much La or Zr, and only 0.4 to 0.6 of the four highest measured constants, those of Nb₂O₅, SrTa₂O₆, LaLuO₃ and a bismuth borate.", "electronic_dielectric_constant": 4.06, "static_dielectric_constant": 14.0, "mean_born_charges_e": {"Ga": 2.97, "O": -2.04, "Sn": 3.98, "Zn": 2.18}}, "run_times": ["r²SCAN+rVV10 relaxation, perturbation theory with a field and Allen–Feldman sums in our DFT code (98 atoms): 485 s on 16 vCPUs (AMD EPYC)."]}